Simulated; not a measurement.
{"formula": "Mo4Ga20Te", "space_group": "I4/m", "property": "electric field gradients and quadrupole couplings", "method": {"name": "r²SCAN", "program": "dft", "known_error": "In our tests on 74 crystals, 83 quadrupole couplings of various elements lay typically 10% from the measured ones, and within 25% four times in five, though small ones can be far off."}, "notes": ["The gradients are for atoms at rest. Vzz is the tensor's principal value of largest size. A coupling is the size of eQVzz/h, for the isotope's tabulated quadrupole moment Q (Stone, IAEA, INDC(NDS)-0833, 2021). A site's number counts its element's sites in the structure's order.", "Spin–orbit coupling is left out, which can move the gradients at and beside Te. In our tests it moved some heavy elements' by next to nothing, and Bi's in Bi₂Se₃ by over half."], "caution": "Some of these results are doubtful; see the notes after them.", "values": {"sites": {"Mo": {"Vzz_1e21_V_per_m2": 3.62, "asymmetry": 0.62, "isotope": "95Mo", "quadrupole_coupling_size_MHz": 1.92, "highest_NQR_line_MHz": 0.542}, "Ga1": {"Vzz_1e21_V_per_m2": -15.7, "asymmetry": 0.35, "Vzz_axis": "towards a neighbouring Mo", "isotope": "69Ga", "quadrupole_coupling_size_MHz": 64.8, "highest_NQR_line_MHz": 33.0}, "Ga2": {"Vzz_1e21_V_per_m2": -13.0, "asymmetry": 0.29, "Vzz_axis": "along c", "isotope": "69Ga", "quadrupole_coupling_size_MHz": 53.9, "highest_NQR_line_MHz": 27.3}, "Ga3": {"Vzz_1e21_V_per_m2": -20.9, "asymmetry": 0.29, "Vzz_axis": "at right angles to c (towards a neighbouring Mo)", "isotope": "69Ga", "quadrupole_coupling_size_MHz": 86.5, "highest_NQR_line_MHz": 43.8}, "Ga4": {"Vzz_1e21_V_per_m2": -10.7, "asymmetry": 0.11, "Vzz_axis": "towards a neighbouring Mo", "isotope": "69Ga", "quadrupole_coupling_size_MHz": 44.4, "highest_NQR_line_MHz": 22.2}, "Te": {"Vzz_1e21_V_per_m2": -10.4, "asymmetry": 0.0}}}, "structure": {"cell": {"a": 12.937, "c": 5.306}, "sites": [["Mo", "8h", 0.2345, 0.4182, 0], ["Ga", "8f", 0.25, 0.25, 0.25], ["Ga", "8h", 0.0574, 0.7828, 0], ["Ga", "8h", 0.36, 0.5738, 0], ["Ga", "16i", 0.0633, 0.3677, 0.2494], ["Te", "2a", 0, 0, 0]], "relaxed_in": "r²SCAN", "starting_structure": "a calculated one from the Open Quantum Materials Database"}, "ground_state": {"method": "r²SCAN", "program": "dft", "energy_above_hull_meV_per_atom": 26, "magnetic_order": "none"}, "notes_on_the_results": {"notes": ["By Löwdin's projections, Ga1's p orbital along the axis of Vzz holds 0.82 electrons, and the two across it 0.59 each on average; Ga2's p orbital along the axis of Vzz holds 0.77 electrons, and the two across it 0.53 each on average; Ga3's p orbital along the axis of Vzz holds 0.81 electrons, and the two across it 0.48 each on average. These counts move charge from anions to cations, so they compare only between sites with like neighbours, and to about 0.03 electron. In our tests such counts followed large changes of a gradient, but not always those of about 10%.", "At Mo and Te, a coarser mesh of k-points may change the gradient by up to a quarter, or by 0.04 × 10²¹ V/m² where it is small."]}, "run_times": {"this_property": ["r²SCAN single point with electric field gradients, 2 runs (25 atoms): 15 s (320 k-points) and 22 s (160 k-points) on 16 vCPUs.", "r²SCAN single point (25 atoms, 192 k-points): 60 s on 16 vCPUs (Intel Xeon).", "Together these used 26 vCPU-minutes."]}}